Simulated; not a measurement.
{"formula": "UHSeS", "space_group": "R3m", "property": "orbital make-up of the electronic states", "method": {"name": "r²SCAN+rVV10, with Löwdin's projections of the states", "program": "our DFT code", "known_error": "In our tests on 61 crystals, our DFT code and VASP agreed within 0.05 eV on a centre and 1 point on a share nine times in ten, but another choice of orbitals often changes a share by 10 to 60% of itself, and typically moves a centre by 0.1 eV, or by 0.3 for an early metal's d and 0.7 for a metal's p."}, "notes": ["Our DFT code projects the states on free atoms' orbitals, made orthogonal by Löwdin's method, and our own script averages over energy, so counts and shares are approximate.", "A shell's centre is the mean energy of the middle 80% of its filled states, over all its element's atoms, and its marks are the means around their 10% and 90% points. Its count includes its share of the bonds, so a formally empty shell has one too.", "Energies are from the valence-band top, and states are counted down to −12 eV, or −17 for U 6d, Se 4p and S 3p. A shell may have gaps between its marks, so its centre is a mean and needn't be a level. Weight in a distant band can pull a mark far out, and the centre too.", "In reality the 5f states of U are much changed by spin–orbit coupling and by correlation, which are left out, so their figures are only a rough guide.", "The shares of the highest filled and the lowest empty state are means over any states that are degenerate with them. Those within 0.3 eV can differ, since a flatter band nearby can outweigh that state.", "The rest of the states lies in shells that aren't named, such as most elements' outer s, or in no orbital, as between the atoms. Most metals' empty p shells aren't projected on, so their neighbours' counts and shares take in part of that weight.", "The d shell of U is wide enough to take in part of the neighbours' states, so its weight in the filled states can be too high.", "These states are calculated without spin–orbit coupling, which would split Se 4p.", "The remaining notes are on the crystal's structure and ground state.", "A partly filled 5f shell has several states in r²SCAN, and a calculation can end in one that is up to 0.1 eV per atom above the lowest, with another gap and another ranking of the magnetic orders.", "The ground state's moments on uranium are the spins alone, without the orbital moments that spin–orbit coupling brings. The real moments on uranium, and their order, may be quite different, or they may vanish.", "r²SCAN puts the filled 5f levels of uranium too high and the empty ones too low, so the real gap may be much wider than r²SCAN's.", "With spin–orbit coupling a gap in r²SCAN+rVV10 is usually too narrow, so it needn't be nearer the real one than the gap without.", "r²SCAN+rVV10 can choose the wrong magnetic order, or give one to a crystal that really has none."], "caution": "The crystal's structure or ground state is in some doubt; see the notes after the results.", "values": {"filled_shells": {"U 6d": {"electrons_per_atom": 2.8, "centre_eV": null, "lower_mark_eV": null, "upper_mark_eV": -1.7}, "U 5f": {"electrons_per_atom": 2.7, "centre_eV": -1.31, "lower_mark_eV": -2.9, "upper_mark_eV": -0.3}, "H 1s": {"electrons_per_atom": 0.9, "centre_eV": -4.04, "lower_mark_eV": -5.4, "upper_mark_eV": -1.8}, "Se 4p": {"electrons_per_atom": 4.1, "centre_eV": -2.03, "lower_mark_eV": -3.8, "upper_mark_eV": -1.1}, "S 3p": {"electrons_per_atom": 4.2, "centre_eV": -2.56, "lower_mark_eV": -4.1, "upper_mark_eV": -1.3}}, "shares_within_0.3_eV_of_the_valence_band_top_percent": {"U 5f": 95, "Se 4p": 3, "S 3p": 2}, "shares_within_0.3_eV_of_the_conduction_band_bottom_percent": {"U 5f": 89, "Se 4p": 3, "S 3p": 3, "U 6d": 3, "the rest": 1}, "shares_of_the_highest_filled_state_percent": {"U 5f": 100}, "shares_of_the_lowest_empty_state_percent": {"U 5f": 93, "S 3p": 4, "Se 4p": 2, "the rest": 1}, "other_spins_edge_below_the_valence_band_top_eV": 0.79, "other_spins_edge_above_the_conduction_band_bottom_eV": 0.68, "top_and_bottom_have_opposite_spins": false}, "structure": {"cell": {"a": 3.768, "c": 19.203}, "sites": [["U", "3a", 0, 0, 0], ["H", "3a", 0, 0, 0.3359], ["Se", "3a", 0, 0, 0.7606], ["S", "3a", 0, 0, 0.5838]], "relaxed_in": "r²SCAN+rVV10", "starting_structure": "a calculated one from the Alexandria database"}, "ground_state": {"method": "r²SCAN+rVV10", "program": "our DFT code", "energy_above_hull_meV_per_atom": 169, "magnetic_order": "ferromagnetic", "kind_of_order_is_decided_in_this_method": false}, "notes_on_the_results": {"notes": ["Part of U 6d lies far down, among the s bands, which pull its lower mark down to −12.1 eV, and can pull its centre too, which comes out at −4.28 eV, so neither is given as a value.", "The remaining notes are on the crystal's structure and ground state.", "The magnetic order is undecided, since the lowest states are too close to rank with confidence."]}, "run_times": {"this_property": ["Our DFT code, r²SCAN+rVV10 single point with density of states (4 atoms, 9×9×9 k-mesh, 17×17×17 k-mesh for the density of states, spin-polarised): 24 s on 16 vCPUs (Intel Xeon)."]}}